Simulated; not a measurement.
{"formula": "FeNi4Zn5", "space_group": "P4/mmm", "property": "relaxed structure and formation energy", "method": {"name": "r²SCAN", "program": "dft", "known_error": "On magnetic metals in our tests, it missed measured formation enthalpies by 0.08 eV per atom and volumes by 2% on average. Its competing phases and elements may have used any of our builds. Put on one zero, their energies agreed within 0.13 meV per atom in nine of ten, but about one magnetic run in fifty ended in another state."}, "notes": ["A learned potential took the relaxation's first steps, and DFT finished it. No distortion of lower symmetry was looked for, except any that an order of spins or orbitals brings, so the crystal may be unstable against one.", "The hull is built from a list of measured and predicted phases of these elements, in the same method. Most of those were relaxed by a learned potential and then loosely by DFT, which in a few left the potential's cell as it was.", "In our tests the cohesive energies of 22 transition metals missed by 0.4 eV per atom on average, and a compound carries its elements' errors in proportion.", "The states at the Fermi level are averaged over about 0.1 eV.", "A label such as Ni1 counts that element's sites, in the structure's order.", "The formation energy is relative to ferromagnetic bcc Fe, ferromagnetic fcc Ni and hcp Zn.", "Our list of phases has no other structure of this formula, so none was compared.", "r²SCAN puts the magnetic metals Cr, Fe and Co too low in energy beside many of their compounds, so one that has been made can seem unstable, most of all where that element is among its competing phases. In our tests, the formation energies of CoSb, Co₂P, Zr₂Co, HfCo₂, FeGe, FeSi and Cr₃Si lay about 0.1 to 0.2 eV per atom above measured ones, but those of Pt's alloys with Cr or Fe (CrPt₃, FePt, FePt₃ and Fe₃Pt) lay about as far below.", "r²SCAN can give a metal moments that are too large, or that the real one lacks, and can choose the wrong order."], "caution": "Some of these results are doubtful; see the notes after them.", "values": {"formation_energy_eV_per_atom": -0.194, "energy_above_hull_meV_per_atom": 26, "cohesive_energy_eV_per_atom": 3.26, "band_gap_eV": 0.0, "states_at_fermi_level_per_eV_per_atom": 0.35, "unenhanced_sommerfeld_coefficient_mJ_per_K2_per_mol_of_atoms": 0.83, "density_g_per_cm3": 8.7, "volume_Å3_per_atom": 11.79, "magnetic_order": "antiferromagnetic", "kind_of_order_is_decided_in_this_method": false, "net_moment_μB_per_formula_unit": 0.0, "dimensions_of_bonding": 3, "is_polar": false, "nearest_neighbours_Å": {"Ni–Zn": 2.48, "Fe–Zn": 2.62}, "neighbours": {"Fe": "8 Zn at 2.62 Å and 4 Fe at 2.66 Å [cuboctahedron]", "Ni1": "8 Zn at 2.49 Å and 4 Ni at 2.66 Å [cuboctahedron]", "Ni2": "8 Zn (4 at 2.48 and 4 at 2.49 Å) and 4 Ni at 2.66 Å [cuboctahedron]", "Zn1": "8 Ni at 2.48 Å and 4 Zn at 2.66 Å [cuboctahedron]", "Zn2": "4 Ni at 2.49 Å, 4 Fe at 2.62 Å and 4 Zn at 2.66 Å [cuboctahedron]", "Zn3": "8 Ni at 2.49 Å and 4 Zn at 2.66 Å [cuboctahedron]"}, "shortest_distances_of_other_pairs_Å": {"Fe–Ni": 3.45}, "lowest_mixture_of_other_formulas": [{"formula": "NiZn", "space_group": "P4/mmm", "share_of_atoms": 0.694, "formation_energy_eV_per_atom": -0.254, "structure_is_from": "the Materials Project"}, {"formula": "Ni16Zn53", "space_group": "Cmce", "share_of_atoms": 0.199, "formation_energy_eV_per_atom": -0.201, "structure_is_from": "the Materials Project"}, {"formula": "Fe15Ni", "space_group": "Pm-3m", "share_of_atoms": 0.107, "formation_energy_eV_per_atom": -0.029, "structure_is_by_analogy": true}], "energy_above_that_mixture_meV_per_atom": 26}, "structure": {"cell": {"a": 2.661, "c": 16.643}, "sites": [["Fe", "1a", 0, 0, 0], ["Ni", "2g", 0, 0, 0.2074], ["Ni", "2g", 0, 0, 0.4026], ["Zn", "1d", 0.5, 0.5, 0.5], ["Zn", "2h", 0.5, 0.5, 0.1097], ["Zn", "2h", 0.5, 0.5, 0.305]], "relaxed_in": "r²SCAN", "before_relaxation": {"source": "a calculated one from the Alexandria database", "space_group": "P4/mmm", "cell": {"a": 2.703, "c": 16.766}, "sites": [["Fe", "1a", 0, 0, 0], ["Ni", "2g", 0, 0, 0.2055], ["Ni", "2g", 0, 0, 0.4021], ["Zn", "1d", 0.5, 0.5, 0.5], ["Zn", "2h", 0.5, 0.5, 0.1072], ["Zn", "2h", 0.5, 0.5, 0.3038]]}}, "notes_on_the_results": {"notes": ["The magnetic order is undecided, since the lowest states are too close to rank with confidence."]}, "run_times": {"relaxation_and_ground_state": ["The learned potential PET-OMat, first guess at the structure, which DFT may not use (10 atoms): 12 s on 4 vCPUs (AMD EPYC).", "r²SCAN single point, 5 runs (10 atoms): from 10 s (72 k-points, spin-polarised) to 39 s (676 k-points, spin-polarised) on 4 vCPUs (AMD EPYC), summing to 1.9 min.", "r²SCAN single point, 8 runs (spin-polarised): from 13 s (20 atoms, 242 k-points, light settings) to 89 s (40 atoms, 200 k-points) on 16 vCPUs (AMD EPYC), summing to 5.3 min.", "r²SCAN relaxation, 2 runs (spin-polarised, 6 steps): 19 s (10 atoms, 392 k-points) and 62 s (40 atoms, 96 k-points) on 16 vCPUs (AMD EPYC).", "r²SCAN single point, 2 runs (20 atoms, 256 k-points, spin-polarised, light settings): 32 to 35 s each on 16 vCPUs (AMD EPYC).", "r²SCAN single point with band energies (20 atoms, 338 k-points, bands at 150 k-points, spin-polarised): 48 s on 16 vCPUs (AMD EPYC).", "Together these used 2.4 vCPU-hours."]}}